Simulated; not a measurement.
{"material": "amorphous SiO₂/largely crystalline HfO₂ with an oxide layer of 50% Li and 50% Sr", "family": "dipole layers between amorphous silica and largely crystalline hafnia", "design": {"dopant": "Sr", "codopant": "Li", "share": 50}, "added_cations_1e14_per_cm2": {"Li": 3.63, "Sr": 3.63}, "method": "Learned potentials made this structure. NEP89 quenched the two films, and PET-MAD relaxed them, and then, with every mass set to 25 u, melted the middle of the stack at 5000 K, held it at 3200 K for 4.5 ps, cooled it to 1400 K in 9 ps and then to 100 K, and relaxed it. r²SCAN at 500 eV (PAW, Γ point, dipole correction) then relaxed it for up to 12 steps, towards 0.12 eV/Å. Atoms tagged 0 stayed where the potentials put them, and those tagged 2 moved as one body. The undoped stacks' and crystalline oxides' values were calculated beforehand in the DFT code, with the same PAW files. A threshold shift is the vacuum step of a blank, which is the same stack with a layer of HfO₂, less this stack's.", "check_against_measurements": "This method missed its check: for six elements, differences between mean shifts were 0.32 V off, where 0.25 was allowed and predicting no change gives 0.44. That supports a large change's direction, and not its size. The other quantities are unchecked. No measured shift was compared for Li. Measured with Sr alone, in other stacks: the most negative of five caps of unknown dose (Kirsch et al., Applied Physics Letters, 2008), whose shifts were 0.25 to 0.6 V in size (Sivasubramani et al., VLSI Symposium 2007).", "limits": "There is no silicon channel, gate metal or fixed charge, and the layer was put at the interface by hand. The potentials have no explicit long-range electrostatics. PET-MAD's energies favour large dipoles more than r²SCAN's do, so it probably exaggerates differences between layers. The slab's free faces can set its gap. The melt's height is fixed by an assumed volume for each oxide, which the added thickness mostly repeats.", "note": "This is one small glass. Its step scatters from glass to glass by 0.6 to 1.2 V, depending on the layer, so only the mean of many is a prediction. A state's shares are as the DFT code divides it among the atoms, and another division would give other shares.", "zero_of_the_shifts": "The blank only adds HfO₂ to HfO₂, which should shift nothing, yet its vacuum step lies 0.26 ± 0.05 V from that of the stack with no layer, for an unknown cause. So the zero of these shifts is unsure by about that much, and those from the blank were mostly more negative than the measured ones.", "threshold_shift_of_all_cells_V": {"mean": -0.884, "standard_error": 0.082, "cells": 128, "mean_from_the_stack_with_no_layer": -0.619}, "r2SCAN": {"vacuum_step_hafnia_less_silica_eV": -1.512, "slab_gap_eV": 3.477, "highest_filled_state_shares": {"O": 0.94, "Si": 0.05, "Hf": 0.0, "Li": 0.0, "Sr": 0.01}, "lowest_empty_state_shares": {"O": 0.39, "Si": 0.0, "Hf": 0.61, "Li": 0.0, "Sr": 0.0}, "threshold_shift_V": 0.051, "largest_force_left_eV_per_angstrom": 0.077, "dopants": {"Li": {"effective_coordination_number": 2.35, "oxygen_bond_angstrom": 1.934, "share_of_its_oxygens_on_Si": 0.6, "share_of_its_oxygens_on_Hf": 0.4}, "Sr": {"effective_coordination_number": 5.43, "oxygen_bond_angstrom": 2.539, "share_of_its_oxygens_on_Si": 0.7, "share_of_its_oxygens_on_Hf": 0.52}}, "Si_O_Si_bridges": 42, "oxygens_on_one_Si": 12, "O_O_bonds": 0}, "structure_from_the_learned_potentials": {"cell_angstrom": [10.5, 10.5, 28.0], "elements": "O Si O O O O O O O O O O O Si Si Si O O Si Si O O O O Si Si O Si Si O Si O Si O O O O Si O Si Si O O O Si O O O O O Si O O O O O O O Si O Si O Si O O Si Si Si Si O O O Hf O O Hf Hf O O O O O O O O O O O O Hf O O O Hf O Hf O O O O O O Hf O Hf O O Hf Hf Hf O O Hf O O O Hf Hf O O O O Hf O Hf Hf O Hf O Hf O Hf O O Hf Hf O O O Hf O O O Hf O O O O Li Li Sr O Li Sr Sr Sr Li O", "tags": "01100111000100001100110111110001100100111000001010010110000111100011001111121122222111212221111211212221112211212222112211212122112221122211121211111111111111", "positions_angstrom": [[9.02, 7.674, 5.932], [9.365, 9.447, 14.749], [3.638, 6.1, 13.041], [6.569, 7.898, 8.542], [5.704, 0.952, 7.583], [5.467, 7.945, 14.105], [5.822, 6.043, 10.263], [2.292, 1.532, 9.929], [7.184, 9.766, 5.994], [5.627, 4.313, 5.366], [6.888, 3.154, 7.25], [9.402, 4.523, 13.172], [9.786, 10.264, 5.891], [10.114, 6.482, 6.27], [3.222, 9.884, 6.212], [6.782, 3.162, 5.622], [9.657, 9.205, 13.078], [0.457, 5.943, 14.434], [4.653, 4.762, 6.631], [9.652, 3.538, 5.906], [3.674, 4.629, 10.803], [2.489, 7.131, 10.838], [3.261, 10.345, 7.764], [5.439, 2.75, 9.644], [6.243, 8.724, 12.91], [2.892, 5.762, 11.636], [1.876, 9.413, 9.641], [8.996, 8.165, 12.032], [9.175, 4.836, 8.528], [6.327, 1.685, 5.132], [5.993, 0.391, 6.059], [6.612, 9.922, 9.867], [2.688, 7.992, 9.446], [0.166, 2.249, 5.765], [3.303, 5.57, 6.207], [9.953, 6.839, 12.01], [5.41, 5.811, 7.597], [2.508, 6.942, 6.624], [4.234, 8.435, 9.315], [4.828, 3.446, 11.04], [7.71, 8.875, 9.23], [2.224, 7.022, 8.216], [3.272, 8.268, 6.131], [9.987, 6.098, 7.862], [8.67, 9.215, 6.422], [1.891, 0.118, 5.59], [8.744, 8.523, 10.457], [4.352, 3.371, 7.468], [4.317, 0.207, 10.662], [10.084, 5.055, 5.459], [0.534, 0.724, 6.294], [9.697, 4.405, 9.971], [1.067, 7.062, 5.912], [2.211, 0.356, 12.426], [6.087, 3.456, 12.005], [8.748, 9.251, 8.044], [8.274, 3.358, 5.05], [9.363, 3.619, 7.489], [5.638, 2.512, 8.056], [3.831, 2.391, 11.851], [5.126, 9.362, 10.305], [6.492, 10.285, 13.136], [0.067, 5.612, 12.893], [4.597, 10.316, 5.492], [0.81, 0.624, 7.924], [6.348, 6.304, 8.797], [3.095, 1.058, 11.337], [3.941, 7.378, 14.085], [2.168, 0.381, 8.813], [7.698, 5.417, 8.792], [7.962, 8.651, 15.114], [1.424, 5.062, 12.083], [0.354, 7.748, 17.346], [8.996, 3.753, 17.196], [7.038, 0.432, 17.986], [2.073, 0.747, 22.517], [2.046, 5.019, 18.808], [7.188, 5.979, 18.232], [3.822, 7.146, 22.949], [3.822, 9.953, 22.889], [7.321, 9.955, 22.897], [7.324, 1.896, 22.948], [3.823, 4.703, 22.895], [8.905, 8.476, 17.542], [7.398, 3.635, 19.364], [0.389, 9.117, 19.081], [9.062, 4.75, 20.941], [0.225, 6.214, 19.019], [9.071, 7.471, 21.133], [9.072, 0.749, 22.519], [5.571, 9.998, 20.936], [0.147, 8.79, 15.545], [2.847, 8.496, 13.882], [7.529, 7.216, 16.489], [7.564, 5.673, 15.265], [2.073, 5.998, 22.522], [9.502, 6.24, 16.775], [5.463, 3.356, 17.303], [9.061, 9.998, 20.935], [7.522, 7.739, 12.551], [7.32, 4.706, 22.903], [5.571, 4.75, 20.94], [5.574, 0.748, 22.521], [1.776, 1.121, 17.583], [5.646, 9.733, 18.773], [1.92, 6.352, 17.204], [3.822, 1.894, 22.947], [0.323, 3.334, 21.421], [2.266, 10.107, 18.798], [9.375, 4.77, 15.316], [2.07, 4.745, 20.939], [2.28, 8.901, 17.174], [3.824, 8.583, 21.418], [2.073, 2.219, 21.13], [5.573, 7.471, 21.136], [2.07, 9.994, 20.934], [3.736, 7.45, 17.338], [9.017, 5.075, 18.74], [0.32, 9.953, 22.887], [0.323, 7.146, 22.947], [4.045, 1.375, 15.759], [4.109, 0.653, 18.698], [0.323, 8.583, 21.417], [3.795, 8.676, 19.246], [7.322, 3.339, 21.424], [8.847, 10.006, 18.779], [7.324, 7.147, 22.95], [3.823, 3.334, 21.421], [0.365, 3.642, 19.162], [0.295, 2.565, 17.374], [0.324, 1.894, 22.946], [9.071, 6.0, 22.524], [5.575, 2.221, 21.135], [7.274, 8.795, 19.435], [5.653, 4.609, 18.794], [5.574, 5.999, 22.525], [9.073, 2.222, 21.133], [0.321, 4.704, 22.892], [4.038, 5.962, 18.607], [3.791, 2.24, 17.471], [3.796, 3.551, 19.353], [2.072, 7.468, 21.132], [2.248, 3.664, 17.288], [7.322, 8.588, 21.421], [0.328, 3.283, 15.495], [3.93, 6.606, 15.525], [9.567, 1.223, 18.18], [9.162, 0.483, 15.092], [7.814, 2.287, 18.081], [2.016, 8.998, 12.275], [6.694, 0.507, 15.425], [5.637, 8.352, 17.185], [6.155, 1.396, 12.147], [2.413, 4.659, 15.078], [7.658, 5.128, 11.477], [2.085, 0.034, 14.931], [0.744, 3.723, 10.526], [5.224, 8.51, 11.66]]}, "structure_after_r2SCAN": {"cell_angstrom": [10.5, 10.5, 28.0], "elements": "O Si O O O O O O O O O O O Si Si Si O O Si Si O O O O Si Si O Si Si O Si O Si O O O O Si O Si Si O O O Si O O O O O Si O O O O O O O Si O Si O Si O O Si Si Si Si O O O Hf O O Hf Hf O O O O O O O O O O O O Hf O O O Hf O Hf O O O O O O Hf O Hf O O Hf Hf Hf O O Hf O O O Hf Hf O O O O Hf O Hf Hf O Hf O Hf O Hf O O Hf Hf O O O Hf O O O Hf O O O O Li Li Sr O Li Sr Sr Sr Li O", "tags": "01100111000100001100110111110001100100111000001010010110000111100011001111121122222111212221111211212221112211212222112211212122112221122211121211111111111111", "positions_angstrom": [[9.02, 7.674, 5.932], [9.502, 9.445, 14.676], [3.806, 6.057, 12.922], [6.569, 7.898, 8.542], [5.704, 0.952, 7.583], [5.569, 7.979, 14.022], [5.832, 6.038, 10.264], [2.33, 1.523, 9.928], [7.184, 9.766, 5.994], [5.627, 4.313, 5.366], [6.888, 3.154, 7.25], [9.545, 4.497, 13.06], [9.786, 10.264, 5.891], [10.114, 6.482, 6.27], [3.222, 9.884, 6.212], [6.782, 3.162, 5.622], [9.772, 9.197, 13.008], [0.591, 5.926, 14.336], [4.653, 4.762, 6.631], [9.652, 3.538, 5.906], [3.732, 4.598, 10.701], [2.568, 7.144, 10.808], [3.261, 10.345, 7.764], [5.468, 2.7, 9.645], [6.363, 8.702, 12.808], [3.0, 5.754, 11.542], [1.884, 9.414, 9.642], [9.091, 8.155, 11.982], [9.175, 4.836, 8.528], [6.327, 1.685, 5.132], [5.993, 0.391, 6.059], [6.638, 9.962, 9.81], [2.712, 8.008, 9.419], [0.166, 2.249, 5.765], [3.303, 5.57, 6.207], [10.061, 6.841, 11.924], [5.41, 5.811, 7.597], [2.508, 6.942, 6.624], [4.248, 8.473, 9.268], [4.864, 3.424, 11.02], [7.717, 8.877, 9.218], [2.224, 7.022, 8.216], [3.272, 8.268, 6.131], [9.987, 6.098, 7.862], [8.67, 9.215, 6.422], [1.891, 0.118, 5.59], [8.767, 8.539, 10.432], [4.352, 3.371, 7.468], [4.365, 0.199, 10.696], [10.084, 5.055, 5.459], [0.534, 0.724, 6.294], [9.712, 4.404, 9.963], [1.067, 7.062, 5.912], [2.254, 0.34, 12.413], [6.129, 3.448, 11.978], [8.748, 9.251, 8.044], [8.274, 3.358, 5.05], [9.363, 3.619, 7.489], [5.638, 2.512, 8.056], [3.843, 2.407, 11.849], [5.165, 9.374, 10.257], [6.658, 10.258, 12.992], [0.183, 5.615, 12.798], [4.597, 10.316, 5.492], [0.81, 0.624, 7.924], [6.348, 6.304, 8.797], [3.136, 1.058, 11.337], [4.073, 7.338, 13.969], [2.168, 0.381, 8.813], [7.698, 5.417, 8.792], [8.127, 8.613, 15.044], [1.534, 5.063, 11.994], [0.553, 7.675, 17.208], [9.197, 3.666, 17.059], [7.243, 0.345, 17.856], [2.291, 0.663, 22.374], [2.258, 4.923, 18.663], [7.389, 5.889, 18.114], [4.04, 7.061, 22.805], [4.04, 9.868, 22.746], [7.539, 9.87, 22.754], [7.542, 1.812, 22.804], [4.041, 4.619, 22.751], [9.111, 8.371, 17.446], [7.614, 3.536, 19.22], [0.606, 9.034, 18.941], [9.281, 4.666, 20.798], [0.431, 6.12, 18.893], [9.29, 7.387, 20.99], [9.29, 0.665, 22.376], [5.789, 9.914, 20.792], [0.298, 8.797, 15.46], [2.942, 8.414, 13.756], [7.716, 7.146, 16.39], [7.728, 5.612, 15.157], [2.291, 5.913, 22.378], [9.697, 6.155, 16.653], [5.671, 3.265, 17.158], [9.28, 9.914, 20.792], [7.635, 7.686, 12.521], [7.539, 4.621, 22.759], [5.79, 4.665, 20.797], [5.792, 0.664, 22.378], [1.981, 1.041, 17.446], [5.858, 9.648, 18.638], [2.122, 6.278, 17.093], [4.041, 1.809, 22.804], [0.542, 3.25, 21.278], [2.478, 10.021, 18.654], [9.537, 4.7, 15.198], [2.288, 4.661, 20.796], [2.493, 8.827, 17.03], [4.043, 8.499, 21.275], [2.292, 2.135, 20.986], [5.791, 7.386, 20.992], [2.288, 9.91, 20.791], [3.935, 7.368, 17.221], [9.226, 4.987, 18.607], [0.539, 9.869, 22.744], [0.542, 7.061, 22.804], [4.283, 1.221, 15.672], [4.31, 0.565, 18.58], [0.541, 8.498, 21.274], [4.002, 8.585, 19.102], [7.541, 3.255, 21.281], [9.055, 9.926, 18.645], [7.542, 7.063, 22.806], [4.042, 3.25, 21.278], [0.582, 3.546, 19.013], [0.495, 2.483, 17.22], [0.543, 1.81, 22.803], [9.29, 5.916, 22.381], [5.793, 2.137, 20.992], [7.479, 8.718, 19.299], [5.872, 4.511, 18.652], [5.792, 5.914, 22.382], [9.291, 2.138, 20.99], [0.54, 4.62, 22.749], [4.256, 5.86, 18.457], [3.997, 2.15, 17.344], [4.009, 3.448, 19.209], [2.291, 7.384, 20.988], [2.466, 3.582, 17.129], [7.54, 8.504, 21.278], [0.531, 3.234, 15.349], [4.088, 6.544, 15.392], [9.783, 1.137, 18.044], [9.264, 0.477, 15.012], [8.031, 2.191, 17.915], [2.042, 8.976, 12.209], [6.79, 0.434, 15.311], [5.841, 8.252, 17.063], [6.367, 1.353, 11.957], [2.581, 4.604, 14.92], [7.699, 5.138, 11.474], [2.267, -0.055, 14.871], [0.746, 3.69, 10.535], [5.347, 8.466, 11.564]]}, "run_times": ["melt and quench of 2 cells with the learned potential PET-MAD, 64 runs (158 atoms): 2,682 to 5,552 s each on 4 vCPUs (AMD EPYC, Intel Xeon).", "r²SCAN relaxation, 128 runs (158 atoms): 75 to 1,528 s each on 16 vCPUs (AMD EPYC, Intel Xeon).", "HSE06 single point, 4 runs (158 atoms): 374 to 922 s each on 16 vCPUs (AMD EPYC, Intel Xeon)."]}